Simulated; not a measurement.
{"formula": "MgV2O6", "space_group": "C2/m", "property": "effective masses", "method": {"name": "r²SCAN+rVV10 without spin–orbit coupling or phonons, as the bare bands' conductivity masses, averaged over each edge's carriers at 300 K", "program": "The DFT code and BoltzTraP2 26.3.1", "known_error": "We have no test on bands as narrow as its holes', whose masses depend strongly on the functional, and whose real carriers often hop as small polarons, while in our tests the electrons' masses of 12 semiconductors were 8% off HSE06's."}, "notes": ["A carrier's mass is the harmonic mean over directions.", "The distance to the next band is the least at one k-point, among the states within 0.1 eV of the edge.", "Coordinates of k are in the reciprocal axes of the conventional cell.", "The remaining notes are on the crystal's structure and ground state.", "A crystal with this formula and space group has been made, but this one began from another, predicted structure, and needn't have the same arrangement of atoms.", "In our tests on thirteen oxides of pentavalent V, the gap in r²SCAN was from 13% narrower than the measured one to 30% wider, and more often wider."], "structure": {"cell": {"a": 10.234, "b": 3.146, "c": 6.967, "beta": 98.91}, "sites": [["Mg", "2a", 0, 0, 0], ["V", "4i", 0.3224, 0, 0.3064], ["O", "4i", 0.1845, 0, 0.1567], ["O", "4i", 0.1591, 0, 0.567], ["O", "4i", 0.444, 0, 0.1694]], "relaxed_in": "r²SCAN+rVV10", "starting_structure": "a calculated one from the Alexandria database"}, "values": {"electron_mass_mₑ": 2.8, "electron_masses_by_direction_mₑ": {"along b": 1.2, "along a": 4.5, "normal to the ab plane": 44}, "electron_density_of_states_mass_mₑ": 10, "effective_density_of_conduction_states_at_300_K_per_cm3": 8e+20, "conduction_bottom_at": "near k = (0.29, 0.47, −0.41)", "distance_to_the_next_conduction_band_eV": 0.0, "hole_mass_mₑ": 5.5, "hole_masses_by_direction_mₑ": {"at 6° from a": 2.8, "along b": 6.5, "at 6° from the normal to the ab plane": 30}, "hole_density_of_states_mass_mₑ": 8.0, "effective_density_of_valence_states_at_300_K_per_cm3": 5.7e+20, "valence_top_at": "Γ", "distance_to_the_next_valence_band_eV": 0.01}, "ground_state": {"method": "r²SCAN+rVV10", "program": "dft", "energy_above_hull_meV_per_atom": 24, "magnetic_order": "none"}, "notes_on_the_results": {"notes": ["The remaining notes are on the crystal's structure and ground state.", "The crystal lies 24 meV per atom above another structure of this formula, one from the Materials Project in space group Pbcn."]}, "run_times": {"this_property": ["r²SCAN+rVV10 single point with band energies, 5 runs (9 atoms, 96 k-points): from 8 s (bands at 299 k-points) to 14 s (bands at 320 k-points) on 16 vCPUs, summing to 51 s.", "r²SCAN+rVV10 single point with band energies (9 atoms, 96 k-points, bands at 1 k-point): 8 s on 4 vCPUs (AMD EPYC).", "BoltzTraP2, band interpolation and Boltzmann transport (9 atoms, 7 bands, 662 irreducible k-points): 10 s on 4 vCPUs (AMD EPYC).", "Together these used 15 vCPU-minutes."]}}